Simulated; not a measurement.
{"formula": "SrCaCrNbO6", "space_group": "Pc", "property": "orbital make-up of the electronic states", "method": {"name": "r²SCAN+U (U = 1 eV on Cr), with Löwdin's projections of the states", "program": "our DFT code", "known_error": "In our tests on eleven compounds of Cr to Ni, VASP's U, which acts on other orbitals than our DFT code's, gave the d states 1 to 9 points more of the valence edge, in one made the lowest empty state another band's, and moved the d states' centre up by up to 0.4 eV and the anion's p down by up to 0.6 in the five where those were compared, while another choice of orbitals often changes a share by 10 to 60% of itself."}, "notes": ["Our DFT code projects the states on free atoms' orbitals, made orthogonal by Löwdin's method, and our own script averages over energy, so counts and shares are approximate.", "A shell's centre is the mean energy of the middle 80% of its filled states, over all its element's atoms, and its marks are the means around their 10% and 90% points. Its count includes its share of the bonds, so a formally empty shell has one too.", "What a shell has below the lowest energy that is counted, as in the 2s bands of N, O and F, is left out, so its count can be short.", "Energies are from the valence-band top, and states are counted down to −12 eV. A shell may have gaps between its marks, so its centre is a mean and needn't be a level. Weight in a distant band can pull a mark far out, and the centre too.", "The U lowers the filled states of the shell that it acts on and raises the empty ones, so these figures depend on its size.", "The shares of the highest filled and the lowest empty state are means over any states that are degenerate with them. Those within 0.3 eV can differ, since a flatter band nearby can outweigh that state.", "The rest of the states lies in shells that aren't named, such as most elements' outer s, or in no orbital, as between the atoms. Most metals' empty p shells aren't projected on, so their neighbours' counts and shares take in part of that weight.", "The empty d shells of Sr and Ca are projected on for the shares, and not for the counts.", "The d shells of Sr and Ca are wide enough to take in part of the neighbours' states, so their weight in the filled states can be too high.", "The remaining notes are on the crystal's structure and ground state.", "In our tests on oxides, the gap in r²SCAN with a U missed measured ones by 0.5 eV on average, and was about as often too wide as too narrow.", "r²SCAN+U can choose the wrong magnetic order, or give one to a crystal that really has none."], "values": {"filled_shells": {"Cr 3d": {"electrons_per_atom": 4.1, "centre_eV": -2.21, "lower_mark_eV": -4.9, "upper_mark_eV": -0.1}, "Nb 4d": {"electrons_per_atom": 2.6, "centre_eV": -4.49, "lower_mark_eV": -5.4, "upper_mark_eV": -2.6}, "O 2p": {"electrons_per_atom": 5.1, "centre_eV": -2.99, "lower_mark_eV": -5.1, "upper_mark_eV": -1.3}}, "shares_within_0.3_eV_of_the_valence_band_top_percent": {"Cr 3d": 57, "O 2p": 37, "Nb 4d": 1, "Sr 4d": 1, "Ca 3d": 1, "the rest": 3}, "shares_within_0.3_eV_of_the_conduction_band_bottom_percent": {"Nb 4d": 49, "Cr 3d": 29, "O 2p": 13, "Ca 3d": 2, "Sr 4d": 2, "the rest": 5}, "shares_of_the_highest_filled_state_percent": {"Cr 3d": 54, "O 2p": 41, "Nb 4d": 1, "Sr 4d": 1, "Ca 3d": 1, "the rest": 2}, "shares_of_the_lowest_empty_state_percent": {"Nb 4d": 45, "Cr 3d": 37, "O 2p": 9, "Ca 3d": 2, "Sr 4d": 1, "the rest": 6}}, "structure": {"cell": {"a": 5.507, "b": 5.541, "c": 9.541, "beta": 125.2}, "sites": [["Sr", "2a", 0, 0.2304, 0], ["Ca", "2a", 0.4867, 0.2882, 0.4982], ["Cr", "2a", 0.2462, 0.2488, 0.7494], ["Nb", "2a", 0.7468, 0.2478, 0.2501], ["O", "2a", 0.0707, 0.0372, 0.2872], ["O", "2a", 0.4427, 0.4747, 0.2212], ["O", "2a", 0.4969, 0.0365, 0.7115], ["O", "2a", 0.55, 0.2669, -0.0001], ["O", "2a", 0.9211, 0.2405, 0.4994], ["O", "2a", 1.0024, 0.4755, 0.7801]], "relaxed_in": "r²SCAN+U (U = 1 eV on Cr)", "starting_structure": "a calculated one from the Materials Project"}, "ground_state": {"method": "r²SCAN+U", "program": "our DFT code", "energy_above_hull_meV_per_atom": 13, "magnetic_order": "antiferromagnetic"}, "run_times": {"this_property": ["Our DFT code, r²SCAN+U single point with density of states, 2 runs (40 atoms, 4×4×4 k-mesh, 448-point k-mesh for the density of states, spin-polarised): 5.3 to 5.4 min each on 16 vCPUs (AMD EPYC).", "Of these, the runs added for the analysis of the shells (methods run: r²SCAN+U) used 85 vCPU-minutes.", "Of these, the runs added for the analysis of the band edges (methods run: r²SCAN+U) used 86 vCPU-minutes.", "A calculation may also rest on runs that weren't added for it."]}}